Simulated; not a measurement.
{"property": "migration barrier of a dopant or an impurity", "host": "SiGe", "host_structure": "ordered zinc-blende", "guest": "Ru", "defect": "interstitial Ru", "charge": 0, "unpaired_electrons": 2, "choice_of_charge": "A rough first look in r²SCAN tried the charges +2, +1 and 0. This one was taken as the lowest of those over part of the gap. It needn't be the stable one at a given Fermi level.", "definition": "The highest point of the lowest path that was found on which the guest can travel without end in at least one direction, counted from the defect's lowest form (a form is a relaxed local minimum), at a fixed charge and spin. As for diffusion in equilibrium, the path needn't pass through that form, though a guest that starts there has to get out of it first. The guest may take a host atom's site while that atom stays beside it (within 3.3 Å for the lowest form, unless the path has a lower one, and about 4.7 Å on the way, or 0.3 Å more in the larger cell). It leaves out the energy to form the defect, and any trapping at others.", "method": "Plane-wave PAW DFT in our DFT code, on the host's r²SCAN lattice, with the supercell fixed and all atoms free. Forms were relaxed from many starts and joined by climbing-image elastic bands, in r²SCAN at 420 eV, in 64 sites with 2×2×2 k-points. The search then went on from its low forms and hops in 216 sites with one mean-value k-point. In all it took 211 relaxations and 118 bands in r²SCAN. r²SCAN's barrier is from single points on the deciding structures, at 520 eV with 2×2×2 k-points. HSE06's adds to each of those the change from r²SCAN to HSE06 in the 64-site cell, where both relaxed the forms and the bands. HSE06 had no search of its own. The number of unpaired electrons was held, and a path on which it changes could be lower. There is no zero-point, thermal, spin–orbit or added dispersion term.", "known_errors": "Against measured barriers of interstitials, r²SCAN missed 13 in covalent semiconductors, mostly silicon, by 0.11 eV on average (at worst 0.75 too low); 5 of H, Li and He in TiO₂, SnO₂ and In₂O₃ by 0.42 eV on average (at worst 1.15 too low); and 10 loosely measured ones, most in nitrides, by 0.43 eV on average (at worst 1.15 too low). HSE06 did about as well. None was of a halogen or in HfO₂, ZrO₂ or Al₂O₃, and a measured barrier can include trapping or be along a harder direction. The search can miss a lower form or path. A second one, with other random starts and twice the effort, moved 3 of 97 barriers by over 0.1 eV. VASP, on the same structures, came within 0.02 eV of 18 r²SCAN barriers of closed-shell defects in hosts with a gap, on average, and 0.11 at worst.", "doubts": ["Some of these results are doubtful; see the notes after them."], "migration_barrier_eV": {"r2SCAN": 1.07, "HSE06": 1.11}, "r2SCAN_barrier_is_for_travel": "in all three dimensions", "directions": {"about": "These are r²SCAN's as relaxed, and those by extent count from form A. Directions and planes are in the conventional cell, and stand for their equivalents, which together may span more dimensions than one path does. All but the lowest had a lighter search, and so are upper bounds.", "r2SCAN_barriers_by_extent_of_travel_eV": {"in all three dimensions": 1.07}}, "path": {"about": "Structures and energies here are r²SCAN's as relaxed, before the final single points, and energies count from form A. A letter stands for all of a form's copies by symmetry, and a hop may be taken either way. Up to five of the lowest forms are listed, with those on the path. Other atoms than those named may lie well off their sites.", "forms": {"A": {"r2SCAN_energy_eV": 0.0, "is": "Ru between the sites. Nearest to the guest are 4 Si at 2.44 to 2.45 Å and 6 Ge at 2.80 to 2.81 Å."}, "B": {"r2SCAN_energy_eV": 0.63, "is": "Ru between the sites. Nearest to the guest are 4 Ge at 2.52 to 2.53 Å and 6 Si at 2.74 to 2.76 Å."}, "C": {"r2SCAN_energy_eV": 0.9, "is": "Ru between the sites. Nearest to the guest are 3 Si at 2.39 Å and 3 Ge at 2.45 Å."}, "D": {"r2SCAN_energy_eV": 0.91, "is": "Ru between the sites. Nearest to the guest are 3 Si at 2.38 to 2.39 Å and 3 Ge at 2.41 to 2.51 Å."}}, "hops": [{"hop": 1, "between": ["A", "D"], "largest_moves": "Ru by 1.2 Å", "r2SCAN_energies_along_it_eV": [0.0, 0.31, 1.07, 0.96, 0.91], "is_the_highest": true, "its_moments_or_occupations_change_on_the_way": true}, {"hop": 2, "between": ["C", "D"], "largest_moves": "Ru by 0.4 Å", "r2SCAN_energies_along_it_eV": [0.9, 0.92, 1.02, 1.02, 0.91]}, {"hop": 3, "between": ["C", "B"], "largest_moves": "Ru by 0.8 Å", "r2SCAN_energies_along_it_eV": [0.9, 0.98, 0.82, 0.67, 0.63]}], "a_sequence_of_hops_that_repeats": [1, 2, 3, 3, 2, 1], "at_the_highest_saddle": "Nearest to the guest are 3 Si at 2.31 to 2.45 Å and 3 Ge at 2.40 to 2.64 Å."}, "other_spins_with_energies_over_this_lowest_form": [{"unpaired_electrons": 0, "is_a_closed_shell": true, "lowest_form_eV": {"r2SCAN": 0.49, "HSE06": 0.59}, "top_of_its_path_eV": {"r2SCAN": 1.08, "HSE06": 1.23}}], "r2SCAN_as_relaxed_by_sites_in_the_supercell_eV": {"64": 1.05, "216": 1.07, "64, for the larger cell's form and saddle": 1.05}, "structures": {"about": "The cells are the host's r²SCAN ones. The atoms are those within 4.5 Å of the guest, in Å from it, as r²SCAN relaxed them. The saddle needn't lie beside the lowest form.", "space_group": "F-43m (216)", "conventional_cell_ang": [[5.545, 0.0, 0.0], [0.0, 5.545, 0.0], [0.0, 0.0, 5.545]], "supercell_ang": [[0.0, 0.0, 16.635], [16.635, 0.0, 0.0], [0.0, 16.635, 0.0]], "lowest_form": ["Ru 0.00 0.00 0.00", "Si -1.41 -1.41 1.41", "Si 1.42 1.42 1.41", "Si 1.42 -1.41 -1.42", "Si -1.41 1.42 -1.42", "Ge 0.00 0.01 2.80", "Ge 0.00 -2.80 -0.01", "Ge -2.80 0.01 -0.01", "Ge 2.81 0.00 -0.01", "Ge 0.00 2.81 -0.01", "Ge 0.00 0.00 -2.81"], "highest_saddle": ["Ru 0.00 0.00 0.00", "Si 0.77 -1.89 -1.08", "Si 0.74 1.10 1.97", "Ge 2.33 -0.36 0.46", "Si -2.01 1.03 -0.93", "Ge -0.59 -0.41 -2.46", "Ge -0.61 2.51 0.51", "Si -1.94 -1.67 1.81", "Ge -0.59 -3.15 0.44", "Ge -0.61 -0.33 3.32", "Ge -3.41 -0.34 0.46", "Si 3.63 1.05 -0.94", "Si 0.81 1.04 -3.74", "Ge 2.18 2.40 -2.30", "Si 0.80 3.81 -0.93", "Si 3.59 -1.77 1.87"]}, "notes_on_the_results": {"doubts": ["The search reached its limit of time before it had tried every likely hop, so a lower path is likelier than usual."]}, "warnings_in_any_run_including_those_set_aside": {"cutoff_below_recommended": "The cutoff of 420 eV is below the recommended 500 eV.", "changed_orbitals": "An atom's p, d or f electrons moved to other orbitals or atoms between two SCF runs.", "neb_electronic_states": "The barrier may be based on energies from two different electronic states.", "band_order_not_read": "Two electronic states cross at the path's highest point.", "lost_moment": "An atom or the cell lost its initial magnetic moment.", "neb_end_point": "The last end point has a residual force of 0.116 eV/Å, so the barrier from this end point is underestimated.", "barrier_in_doubt": "The path is highest at an end point, so it has no barrier, to the accuracy of force_tolerance.", "excitonic_instability": "This calculation may have missed a lower-energy state that has a band gap or unpaired electrons."}, "run_times": ["a first look at one charge, with several r²SCAN relaxations side by side, in our DFT code (65 atoms): 749 s on 16 vCPUs (AMD EPYC).", "a stretch of the search, which is many r²SCAN relaxations and elastic bands, in our DFT code, 17 runs (65 to 217 atoms): 194 to 8,120 s each on 16 vCPUs (AMD EPYC).", "r²SCAN single point, in our DFT code, 6 runs (65 atoms): 23 to 60 s each on 16 vCPUs (AMD EPYC).", "a stretch of the search, which is many r²SCAN relaxations and elastic bands, in our DFT code (217 atoms): 8,001 s on 32 vCPUs (AMD EPYC).", "r²SCAN single point, at the higher cutoff and on the finer mesh, in our DFT code, 8 runs (217 atoms): 294 to 1,602 s each on 16 vCPUs (AMD EPYC).", "relaxations in r²SCAN and then in HSE06, in our DFT code, 2 runs (65 atoms): 327 to 453 s each on 16 vCPUs (AMD EPYC).", "elastic bands in r²SCAN and then in HSE06, with their ends' relaxations, in our DFT code, 4 runs (65 atoms): 1,165 to 1,621 s each on 32 vCPUs (AMD EPYC).", "HSE06 single point, in our DFT code, 2 runs (65 atoms): 175 to 370 s each on 16 vCPUs (AMD EPYC).", "elastic bands in r²SCAN and then in HSE06, with their ends' relaxations, in our DFT code, 3 runs (65 atoms): 1,505 to 1,977 s each on 16 vCPUs (AMD EPYC).", "r²SCAN single points that test a closed shell against spin-polarised states, in our DFT code (217 atoms): 1,343 s on 16 vCPUs (AMD EPYC).", "r²SCAN and HSE06 single points that test a closed shell against spin-polarised states, in our DFT code, 2 runs (65 atoms): 1,896 to 2,966 s each on 16 vCPUs (AMD EPYC)."]}